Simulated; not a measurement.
{"formula": "MgHg2Se3", "space_group": "Imm2", "property": "point defect", "of": {"defect": "Se vacancy", "site": ["Se", "4d", 0, 0.1619, 0.2479]}, "method": {"name": "r²SCAN+rVV10 supercell at one k-point, searched from several starting structures in PBEsol, corrected for its size, and set against HSE06's band edges", "program": "VASP 6.6.1, with our DFT code for the band edges and the permittivity, and pydefect 0.10.1 for the correction", "known_error": "Seven anion vacancies' levels were 0.6 eV from measured ones on average; formation energies were 0.5 eV off for Schottky and Frenkel pairs, nearly all in halides, and a like calculation of neutral oxygen vacancies was 0.8 eV off."}, "notes": ["Only the nearest neighbours are listed, so longer bonds may be left out."], "caution": "Some of these results are doubtful; see the notes after them.", "structure": {"cell": {"a": 4.314, "b": 12.865, "c": 6.041}, "sites": [["Mg", "2a", 0, 0, 0], ["Hg", "4d", 0, 0.3343, 0.0058], ["Se", "2b", 0, 0.5, 0.2712], ["Se", "4d", 0, 0.1619, 0.2479]], "relaxed_in": "r²SCAN+rVV10", "starting_structure": "a calculated one from the Alexandria database"}, "values": {"host_band_gap_eV": 0.97, "stable_charges": [2, 0], "further_charges_may_be_stable": true, "transition_levels": [{"charges": "+2/0", "above_valence_band_eV": 0.72, "below_conduction_band_eV": 0.25}], "formation_energy_with_fermi_level_at_valence_band_top_eV": {"+2": 0.01, "0": 1.44}, "formation_energy_with_fermi_level_in_mid_gap_eV": 0.98, "growth_for_these_energies": {"favours_the_defect": "most", "chemical_potentials_from_elements_at_0_K_eV": {"Se": -0.51}, "in_equilibrium_with": ["the phases into which the crystal would decompose, in its place", "elemental Hg", "solid HgSe from the Materials Project"]}, "opposite_growth": {"chemical_potentials_from_elements_at_0_K_eV": {"Se": -0.07}, "in_equilibrium_with": ["the phases into which the crystal would decompose, in its place", "solid MgSe from the Materials Project", "solid MgSe₂ from the Materials Project"], "adds_to_formation_energy_eV": 0.44}}, "ground_state": {"method": "r²SCAN+rVV10", "program": "our DFT code", "energy_above_hull_meV_per_atom": 36, "magnetic_order": "none"}, "notes_on_the_results": {"notes": ["Charges from +2 to 0 were calculated, in a supercell of 48 atoms whose images lie 10.5 Å apart. There, at one mean-value k-point, away from Γ, VASP relaxed nine defect structures with PBEsol, and then, with r²SCAN+rVV10, the best at each charge that the defect held. A relaxation stops, often at its first step in the second functional, once it is predicted to gain under 4 meV more in the first or 8 meV in the second, and that gain is counted. One that runs out of steps may have up to 50 meV left. The size correction (after Kumagai and Oba) uses a static permittivity of 14.3 to 16.9 by axis, from our DFT code's perturbation theory with r²SCAN. That functional gives this crystal a direct gap of only 0.53 eV, so the permittivity is a rough one, from a coarse k-mesh that avoids the points of high symmetry. Of two sites it is on the one that is lowest at a charge of +2, by 0.36 eV in PBEsol. Its other charges were started only there, and on another site its levels may differ.", "Aligned by the mean electrostatic potential, HSE06's valence-band top lies 0.26 eV below r²SCAN+rVV10's, and its conduction-band bottom 0.23 eV above r²SCAN+rVV10's, whose gap is 0.48 eV with the supercell's settings. These values leave out spin–orbit coupling, which narrows the ground state's gap by 0.08 eV. Unless it is said below, a deep level stays put while those edges move, so its depth changes by that edge's shift.", "The level (+2/0) takes more than one electron at once (negative U), and there the charge +1 lies 0.23 eV higher by a hydrogen-like estimate.", "At a charge of +2, its nearest Mg (at first 2.57 Å away) moves about 0.65 Å outwards, and its 3 nearest Hg (at first 2.66 Å away) move about 0.65 Å outwards. At a charge of 0, one Hg atom nearby moves 1.6 Å towards the site, and then has 1 Mg at 2.82 Å and 3 Se at 3.23 to 3.26 Å.", "These energies put the crystal 36 meV per atom above its competing phases of other formulas, so it is taken as level with them, which narrows the chemical potentials' range or fixes them.", "No run was made at a negative charge, since the search stops where PBEsol shows no level of the defect's own for more electrons, so such a state isn't ruled out.", "The remaining notes are on the crystal's structure and ground state.", "In r²SCAN+rVV10, a gap as narrow as this crystal's is often half the real one, or less."]}, "run_times": {"this_property": ["Our DFT code, r²SCAN single point, 2 runs (6 atoms): 7 s (72 k-points) and 12 s (240 k-points) on 4 vCPUs (Intel Xeon 6975P-C).", "Our DFT code, r²SCAN single point with band energies, 2 runs (6 atoms, 135 k-points): 13 s (bands at 4 k-points) and 34 s (bands at 136 k-points) on 4 vCPUs.", "Our DFT code, HSE06 single point (6 atoms, 135 k-points): 59 s on 16 vCPUs (AMD EPYC).", "Our DFT code, r²SCAN single point with band energies (6 atoms, 135 k-points, bands at 4 k-points): 7 s on 4 vCPUs (AMD EPYC).", "Our DFT code, r²SCAN DFPT permittivity and Born charges with their ground state (6 atoms, 48 k-points): 3.3 min on 4 vCPUs (Intel Xeon 6975P-C).", "Our DFT code, r²SCAN DFPT Γ-point phonons with their ground state (6 atoms, 48 k-points): 7.2 min on 4 vCPUs (AMD EPYC).", "pydefect, finite-size charge corrections, 10 runs: 2 to 3 s each on 4 vCPUs, summing to 25 s.", "Its runs, timed or not, include those on the perfect crystal, and any on an element, but not those behind its hull of competing phases."]}}